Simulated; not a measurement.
{"formula": "LaPd6Ga4", "space_group": "P-6m2", "property": "plasma frequency and Fermi velocity", "method": {"name": "r²SCAN", "program": "The DFT code and BoltzTraP2 26.3.1", "known_error": "In our tests on 28 metals, its plasma frequencies missed the measured ones by 13% in the median and were mostly too high, most of all in the magnets Fe and FeSn, at 1.7 and 2.6 times the measured."}, "notes": ["BoltzTraP2 interpolated the bands from 252 irreducible k-points. The sums over the Fermi surface are at 300 K, without spin–orbit coupling. The plasma frequency is Drude's, unscreened. All electrons are taken to have one mean free path λ, which isn't calculated. Correlations that make electrons heavier are left out."], "structure": {"cell": {"a": 7.299, "c": 3.975}, "sites": [["La", "1a", 0, 0, 0], ["Pd", "3j", 0.5334, 0.4666, 0], ["Pd", "3k", 0.2009, 0.7991, 0.5], ["Ga", "1c", "1/3", "2/3", 0], ["Ga", "3k", 0.7978, 0.2022, 0.5]], "relaxed_in": "r²SCAN", "starting_structure": "a calculated one from the Alexandria database"}, "values": {"plasma_frequency_eV": 3.85, "rms_fermi_velocity_1e5_m_per_s": 4.6, "resistivity_times_mean_free_path_1e-16_ohm_m2": 16.5, "lowest_plasma_frequency_eV": 3.51, "highest_plasma_frequency_eV": 4.46, "resistivity_times_mean_free_path_along_best_axis_1e-16_ohm_m2": 12.2, "resistivity_times_mean_free_path_along_worst_axis_1e-16_ohm_m2": 20.0}, "ground_state": {"method": "r²SCAN", "program": "dft", "energy_above_hull_meV_per_atom": 0, "magnetic_order": "none"}, "notes_on_the_results": {"notes": ["The plasma frequency is 3.51 eV in the ab plane and 4.46 along c, with a root mean square of 3.85. On their own k-mesh, these sums have 0.45 states per eV and atom at the Fermi level.", "The resistivity times λ is 20.0 × 10⁻¹⁶ Ω m² in the ab plane and 12.2 along c, with a harmonic mean of 16.5."]}, "run_times": {"this_property": ["r²SCAN single point with band energies (11 atoms, 360 k-points, bands at 56 k-points): 37 s on 4 vCPUs (AMD EPYC).", "r²SCAN single point with band energies, 4 runs (11 atoms, 360 k-points): from 14 s (bands at 108 k-points) to 33 s (bands at 320 k-points) on 16 vCPUs (AMD EPYC), summing to 1.7 min.", "BoltzTraP2, band interpolation and Boltzmann transport, 3 runs (11 atoms, 5 bands): from 4 s (56 irreducible k-points) to 6 s (252 irreducible k-points) on 4 vCPUs (AMD EPYC), summing to 14 s.", "Together these used 31 vCPU-minutes."]}}